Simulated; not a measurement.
{"formula": "CuBSe2", "space_group": "Pna2_1", "property": "infrared spectrum", "method": {"name": "r²SCAN, from the harmonic vibrations at Γ and the Born charges", "program": "dft", "known_error": "In our tests of r²SCAN on 200 measured infrared and Raman lines of 41 crystals, half of the frequencies were within 1.6% and nine in ten within 7%, soft ones worst, but no intensity was compared with a measurement."}, "notes": ["By symmetry, the optical modes are 12A2, seen in Raman spectra alone; and 11A1 + 11B1 + 11B2, seen in both Raman and infrared spectra.", "Only a few kinds of bond are examined in naming a mode's motion, so it may also stretch others.", "The lines are at their harmonic, transverse frequencies. Stability away from Γ wasn't calculated. Intensities are areas, averaged over directions and for a mole of the formula as it's written. A relative one has the largest as 100, and is null where symmetry forbids the line. Brackets give the direction of the field that is absorbed. Only the main shares of the kinetic energy are given.", "The remaining notes are on the crystal's structure and ground state.", "r²SCAN puts Cu's and Ag's filled d levels too high, so such a compound's gap is typically 0.6 to 1.1 eV too narrow, and can close."], "caution": "Some of these results are doubtful; see the notes after them.", "structure": {"cell": {"a": 6.137, "b": 7.381, "c": 5.986}, "sites": [["Cu", "4a", 0.0876, 0.1257, 0], ["B", "4a", 0.0647, 0.6266, 0.0084], ["Se", "4a", 0.0577, 0.6044, 0.6558], ["Se", "4a", 0.1072, 0.144, 0.607]], "relaxed_in": "r²SCAN", "starting_structure": "a calculated one from the Alexandria database"}, "values": {"infrared_active_lines": 33, "strongest_line_cm-1": 495, "its_intensity_km_per_mol": 212, "total_intensity_km_per_mol": 779, "highest_polar_longitudinal_frequency_cm-1": 629, "lines": [{"frequency_cm-1": 73, "symmetry": "A2", "relative_intensity": null, "raman_active": true, "kinetic_energy": "Cu 58%, Se 41%"}, {"frequency_cm-1": 73, "symmetry": "B1 (∥ a)", "relative_intensity": 0, "raman_active": true, "kinetic_energy": "Cu 52%, Se 47%"}, {"frequency_cm-1": 78, "symmetry": "A1 (∥ c)", "relative_intensity": 0, "raman_active": true, "kinetic_energy": "Cu 54%, Se 45%"}, {"frequency_cm-1": 84, "symmetry": "A1 (∥ c)", "relative_intensity": 0, "raman_active": true, "kinetic_energy": "Cu 61%, Se 38%"}, {"frequency_cm-1": 90, "symmetry": "B2 (∥ b)", "relative_intensity": 1, "raman_active": true, "kinetic_energy": "Cu 61%, Se 38%"}, {"frequency_cm-1": 101, "symmetry": "A2", "relative_intensity": null, "raman_active": true, "kinetic_energy": "Cu 54%, Se 44%"}, {"frequency_cm-1": 104, "symmetry": "B1 (∥ a)", "relative_intensity": 0, "raman_active": true, "kinetic_energy": "Cu 57%, Se 42%"}, {"frequency_cm-1": 108, "symmetry": "A2", "relative_intensity": null, "raman_active": true, "kinetic_energy": "Cu 66%, Se 34%"}, {"frequency_cm-1": 119, "symmetry": "B2 (∥ b)", "relative_intensity": 0, "raman_active": true, "kinetic_energy": "Cu 76%, Se 23%"}, {"frequency_cm-1": 143, "symmetry": "A1 (∥ c)", "relative_intensity": 0, "raman_active": true, "kinetic_energy": "Se 75%, Cu 19%"}, {"frequency_cm-1": 144, "symmetry": "B1 (∥ a)", "relative_intensity": 0, "raman_active": true, "kinetic_energy": "Cu 53%, Se 42%"}, {"frequency_cm-1": 154, "symmetry": "A2", "relative_intensity": null, "raman_active": true, "kinetic_energy": "Se 88%"}, {"frequency_cm-1": 160, "symmetry": "B2 (∥ b)", "relative_intensity": 3, "raman_active": true, "kinetic_energy": "Cu 67%, Se 31%"}, {"frequency_cm-1": 166, "symmetry": "A1 (∥ c)", "relative_intensity": 3, "raman_active": true, "kinetic_energy": "Cu 52%, Se 44%"}, {"frequency_cm-1": 172, "symmetry": "A2", "relative_intensity": null, "raman_active": true, "kinetic_energy": "Se 53%, Cu 44%"}, {"frequency_cm-1": 173, "symmetry": "B1 (∥ a)", "relative_intensity": 0, "raman_active": true, "kinetic_energy": "Se 67%, Cu 29%"}, {"frequency_cm-1": 191, "symmetry": "B2 (∥ b)", "relative_intensity": 0, "raman_active": true, "kinetic_energy": "Se 85%"}, {"frequency_cm-1": 194, "symmetry": "A2", "relative_intensity": null, "raman_active": true, "kinetic_energy": "Se 74%, Cu 26%"}, {"frequency_cm-1": 197, "symmetry": "B1 (∥ a)", "relative_intensity": 0, "raman_active": true, "kinetic_energy": "Se 76%, Cu 24%"}, {"frequency_cm-1": 204, "symmetry": "A1 (∥ c)", "relative_intensity": 0, "raman_active": true, "kinetic_energy": "Se 73%, Cu 26%"}, {"frequency_cm-1": 206, "symmetry": "A1 (∥ c)", "relative_intensity": 0, "raman_active": true, "kinetic_energy": "Se 71%, Cu 28%"}, {"frequency_cm-1": 213, "symmetry": "B2 (∥ b)", "relative_intensity": 0, "raman_active": true, "kinetic_energy": "Se 87%"}, {"frequency_cm-1": 218, "symmetry": "B1 (∥ a)", "relative_intensity": 0, "raman_active": true, "kinetic_energy": "Se 63%, Cu 36%"}, {"frequency_cm-1": 223, "symmetry": "A1 (∥ c)", "relative_intensity": 0, "raman_active": true, "kinetic_energy": "Se 87%"}, {"frequency_cm-1": 228, "symmetry": "A2", "relative_intensity": null, "raman_active": true, "kinetic_energy": "Se 90%"}, {"frequency_cm-1": 229, "symmetry": "B1 (∥ a)", "relative_intensity": 1, "raman_active": true, "kinetic_energy": "Se 81%, Cu 18%"}, {"frequency_cm-1": 230, "symmetry": "B2 (∥ b)", "relative_intensity": 0, "raman_active": true, "kinetic_energy": "Se 83%, Cu 15%"}, {"frequency_cm-1": 233, "symmetry": "A2", "relative_intensity": null, "raman_active": true, "kinetic_energy": "Se 72%, Cu 28%"}, {"frequency_cm-1": 237, "symmetry": "A1 (∥ c)", "relative_intensity": 0, "raman_active": true, "kinetic_energy": "Se 78%, Cu 20%"}, {"frequency_cm-1": 239, "symmetry": "B2 (∥ b)", "relative_intensity": 0, "raman_active": true, "kinetic_energy": "Se 75%, Cu 24%"}, {"frequency_cm-1": 241, "symmetry": "A2", "relative_intensity": null, "raman_active": true, "kinetic_energy": "Se 88%"}, {"frequency_cm-1": 246, "symmetry": "B2 (∥ b)", "relative_intensity": 0, "raman_active": true, "kinetic_energy": "Se 95%"}, {"frequency_cm-1": 252, "symmetry": "B1 (∥ a)", "relative_intensity": 0, "raman_active": true, "kinetic_energy": "Se 95%"}, {"frequency_cm-1": 470, "symmetry": "B2 (∥ b)", "relative_intensity": 16, "raman_active": true, "kinetic_energy": "B 95%", "motion": "stretches B–Se"}, {"frequency_cm-1": 495, "symmetry": "B1 (∥ a)", "relative_intensity": 100, "raman_active": true, "kinetic_energy": "B 90%", "motion": "stretches B–Se"}, {"frequency_cm-1": 512, "symmetry": "A2", "relative_intensity": null, "raman_active": true, "kinetic_energy": "B 94%", "motion": "stretches B–Se"}, {"frequency_cm-1": 514, "symmetry": "A1 (∥ c)", "relative_intensity": 50, "raman_active": true, "kinetic_energy": "B 91%", "motion": "stretches B–Se"}, {"frequency_cm-1": 534, "symmetry": "B2 (∥ b)", "relative_intensity": 15, "raman_active": true, "kinetic_energy": "B 96%", "motion": "stretches B–Se"}, {"frequency_cm-1": 537, "symmetry": "A1 (∥ c)", "relative_intensity": 75, "raman_active": true, "kinetic_energy": "B 93%", "motion": "stretches B–Se"}, {"frequency_cm-1": 547, "symmetry": "B1 (∥ a)", "relative_intensity": 13, "raman_active": true, "kinetic_energy": "B 96%", "motion": "stretches B–Se"}, {"frequency_cm-1": 551, "symmetry": "A2", "relative_intensity": null, "raman_active": true, "kinetic_energy": "B 95%", "motion": "stretches B–Se"}, {"frequency_cm-1": 551, "symmetry": "A1 (∥ c)", "relative_intensity": 0, "raman_active": true, "kinetic_energy": "B 95%", "motion": "stretches B–Se"}, {"frequency_cm-1": 592, "symmetry": "A2", "relative_intensity": null, "raman_active": true, "kinetic_energy": "B 95%", "motion": "stretches B–Se"}, {"frequency_cm-1": 608, "symmetry": "B1 (∥ a)", "relative_intensity": 3, "raman_active": true, "kinetic_energy": "B 94%", "motion": "stretches B–Se"}, {"frequency_cm-1": 616, "symmetry": "B2 (∥ b)", "relative_intensity": 80, "raman_active": true, "kinetic_energy": "B 94%", "motion": "stretches B–Se"}]}, "ground_state": {"method": "r²SCAN", "program": "dft", "energy_above_hull_meV_per_atom": 44, "magnetic_order": "none"}, "notes_on_the_results": {"notes": ["The second strongest line, at 616 cm⁻¹, is 80% as strong as the strongest, so a small error could make them change places.", "The Born charges, as means over directions and each element's atoms, are 0.61 for Cu, 1.55 for B and −1.08 for Se. A line's dipole needn't follow from the mean Born charges, since their principal values run from −1.82 to −0.62 for Se."]}, "run_times": {"this_property": ["r²SCAN DFPT Γ-point phonons, permittivity and Born charges with their ground state (16 atoms, 72 k-points, further k-points of its own for the field's response): 2.1 min on 16 vCPUs (AMD EPYC)."]}}